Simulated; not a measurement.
{"formula": "Cs2SnBr6", "space_group": "Fm-3m", "property": "lattice thermal conductivity", "of": {"temperature_K": 600}, "method": {"name": "the phonons' Boltzmann equation with three-phonon, four-phonon and isotope scattering, and wave-like tunnelling between branches, on forces from r²SCAN+rVV10", "program": "The DFT code, phono3py 4.13 and FourPhonon 1.3, with our own scripts for the force constants", "known_error": "In our tests near 300 K, some in PBEsol, crystals that were too anharmonic for this method or had imaginary modes came out at 0.3 to 4 times the measured value."}, "notes": ["The crystal is taken as perfectly ordered, and any mixing of its elements on one kind of site, as in a solid solution, would usually lower the conductivity, and greatly if their masses differ widely.", "Wavevectors q are in the reciprocal axes of the conventional cell.", "The values leave out spin–orbit coupling.", "The remaining notes are on the crystal's structure and ground state.", "The gap of a halide in r²SCAN+rVV10 is typically 25 to 35% too narrow, by our tests."], "caution": "Some of these results are doubtful; see the notes after them.", "values": {"conductivity_W_per_m_K": null}, "structure": {"cell": {"a": 10.778}, "sites": [["Cs", "8c", 0.25, 0.25, 0.25], ["Sn", "4a", 0, 0, 0], ["Br", "24e", 0.2434, 0, 0]], "relaxed_in": "r²SCAN+rVV10", "starting_structure": "a calculated one from the Materials Project"}, "ground_state": {"method": "r²SCAN+rVV10", "program": "dft", "energy_above_hull_meV_per_atom": 0, "magnetic_order": "none"}, "notes_on_the_results": {"notes": ["The conductivity isn't settled, since in displacements as large as thermal motion's at 600 K the cubic forces are 33.4% of the harmonic ones, and we trust force constants of the lattice at rest only up to 30%. The fitted force constants give no imaginary phonon.", "Its phonons' widths are on average 14.3% of their frequencies, where we trust this perturbation theory only up to 8%. Without four-phonon scattering, whose calculated rates are unsure once they are so high, the mean width would be 8.0%. The solution itself came to 0.28 W/(m K), as a mean over directions. That and the figures below may be far off, and count as no values. In our tests, crystals that were too anharmonic mostly came out at 0.4 to 0.9 times their measured conductivities, but CuI at 4 times. The force constants were fitted to the forces in 56 randomly displaced supercells, with Born charges found by perturbation theory with r²SCAN.", "The heat capacity is 1.18 MJ/(m³ K). In displacements as large as classical thermal motion's, the cubic forces are 33% of the harmonic ones. The strongest bonds set that figure, which says little of a loosely held atom. Over all the modes, most of which carry little heat, the phonons' widths are on average 14.3% of their frequencies, and would be 8.0% without four-phonon scattering. Four-phonon collisions make 28% of the scattering of those that carry the heat.", "Half of the heat is carried by phonons below 25 cm⁻¹, and nine tenths below 60, in a spectrum that reaches 229 and whose widest gap runs from 182 to 204. Half is carried by free paths of over 3.8 nm, in modes that hold 1.6% of the heat capacity. Half is carried by phonons that are faster than 1.3 km/s, and half by those that live longer than 2.7 ps. These medians follow whichever modes still carry the heat, so more scattering can raise them.", "By frequency, in steps of 20 cm⁻¹ from zero, the shares of the heat are 35, 47, 8, 1, 0, 1, 0 and 3%, with 4% above 160. By branch, counted from the lowest at each wavevector, the first 6 carry 26, 27, 28, 2, 2 and 2%, and the other 21 together 13%.", "These are the 8 modes with the largest shares of the heat on this mesh of 1,331 wavevectors, each with its number of equivalent wavevectors, its frequency, speed and lifetime, and their joint share: branch 3 at q = (1/11, 1/11, 1/11), ×8, 12 cm⁻¹, 2.5 km/s, 11 ps, 5.6%; branch 3 at q = (2/11, 0, 0), ×6, 13 cm⁻¹, 2.2 km/s, 14 ps, 3.9%; branch 3 at q = (3/11, 1/11, 1/11), ×24, 22 cm⁻¹, 2.3 km/s, 3.8 ps, 3.3%; branch 2 at q = (1/11, 1/11, 1/11), ×8, 6 cm⁻¹, 1.2 km/s, 20 ps, 2.4%; branch 1 at q = (1/11, 1/11, 1/11), ×8, 6 cm⁻¹, 1.2 km/s, 20 ps, 2.4%; branch 1 at q = (3/11, 1/11, 1/11), ×24, 12 cm⁻¹, 1.4 km/s, 6.5 ps, 2.4%; branch 3 at q = (3/11, 3/11, 1/11), ×24, 29 cm⁻¹, 2.1 km/s, 3.1 ps, 2.2%; branch 3 at q = (4/11, 2/11, 0), ×24, 29 cm⁻¹, 2.0 km/s, 3.1 ps, 2.0%. The modes nearest Γ also stand for the longer waves that the mesh misses, so their shares, and those of the lowest frequencies, depend on the mesh. The four-phonon rates are sampled at random, so the lifetime and share of a mode that is scattered mostly that way can be far off.", "It would be 34% higher without four-phonon scattering, the same with one isotope of each element, and 1% lower by relaxation times, which treat every collision as resisting the flow. Tunnelling between modes gives 36% of it, or 0.10 W/(m K), which is left out of the shares of the heat above. Our own correction for the longest sound waves, which phono3py's mesh samples poorly, gives 6% of the conductivity. In grains of 100 nm, whose walls scatter every phonon, it is 0.26 W/(m K), or 93% as much. That includes 0.10 W/(m K) of tunnelling, which was calculated again with the walls' scattering added to the modes' widths. Of the heat in those grains, tunnelling aside, half is carried below 27 cm⁻¹ and nine tenths below 76, and the lowest three branches carry 80%. Tunnelling isn't calculated again for the mean values without four-phonon scattering and with one isotope of each element, but is held at 0.10 W/(m K).", "By the fitted force constants, the lowest optical mode at Γ is 39 cm⁻¹, with 100% of its kinetic energy on Br; and the lowest mode of the waves that double the cell, at L, is 25 cm⁻¹, moving the atoms mostly across the wavevector, with 57% of its kinetic energy on Br, 26% on Cs and 17% on Sn. Under 40 cm⁻¹ the fit can be off by tens of cm⁻¹, and can hide a weak instability. A mode can be low because its atoms are heavy, so these shares needn't show which atom is held most loosely.", "At 600 K its phonons are strongly damped. Heat then also shifts their frequencies, which is left out, and can change the value by a third or more.", "A separate calculation of its harmonic spectrum, by frozen waves, found no imaginary mode at its own wavevectors."]}, "run_times": {"this_property": ["Drawing of randomly displaced supercells: 1 s on 4 vCPUs (AMD EPYC).", "r²SCAN+rVV10 single point, 60 runs: from 7 s (27 atoms, 9 k-points) to 18 s (45 atoms, 9 k-points) on 16 vCPUs (AMD EPYC), summing to 11 min.", "r²SCAN DFPT permittivity and Born charges with their ground state (9 atoms, 4×4×4 k-mesh, further k-points of its own for the field's response): 35 s on 4 vCPUs (AMD EPYC).", "phono3py and FourPhonon, phonon Boltzmann transport with three-phonon scattering and randomly sampled four-phonon processes, after a fit of force constants to given forces (9 atoms, 1,331 three-phonon q-points): 66 s on 16 vCPUs (AMD EPYC).", "Together these used 3.2 vCPU-hours."]}}